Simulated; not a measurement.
{"material": "amorphous SiO₂/largely crystalline HfO₂ with an oxide layer of 75% Po and 25% Ta", "family": "dipole layers between amorphous silica and largely crystalline hafnia", "design": {"dopant": "Po", "codopant": "Ta", "share": 25}, "added_cations_1e14_per_cm2": {"Po": 5.44, "Ta": 1.81}, "method": "Learned potentials made this structure. NEP89 quenched the two films, and PET-MAD relaxed them, and then, with every mass set to 25 u, melted the middle of the stack at 5000 K, held it at 3200 K for 4.5 ps, cooled it to 1400 K in 9 ps and then to 100 K, and relaxed it. r²SCAN at 500 eV (PAW, Γ point, dipole correction) then relaxed it for up to 12 steps, towards 0.12 eV/Å. Atoms tagged 0 stayed where the potentials put them, and those tagged 2 moved as one body. The undoped stacks' and crystalline oxides' values were calculated beforehand in the DFT code, with the same PAW files. A threshold shift is the vacuum step of a blank, which is the same stack with a layer of HfO₂, less this stack's.", "check_against_measurements": "This method missed its check: for six elements, differences between mean shifts were 0.32 V off, where 0.25 was allowed and predicting no change gives 0.44. That supports a large change's direction, and not its size. The other quantities are unchecked. No measured shift was compared for Po.", "limits": "There is no silicon channel, gate metal or fixed charge, and the layer was put at the interface by hand. The potentials have no explicit long-range electrostatics. PET-MAD's energies favour large dipoles more than r²SCAN's do, so it probably exaggerates differences between layers. The slab's free faces can set its gap. The melt's height is fixed by an assumed volume for each oxide, which the added thickness mostly repeats.", "note": "This is one small glass. Its step scatters from glass to glass by 0.6 to 1.2 V, depending on the layer, so only the mean of many is a prediction. A state's shares are as the DFT code divides it among the atoms, and another division would give other shares.", "zero_of_the_shifts": "The blank only adds HfO₂ to HfO₂, which should shift nothing, yet its vacuum step lies 0.26 ± 0.05 V from that of the stack with no layer, for an unknown cause. So the zero of these shifts is unsure by about that much, and those from the blank were mostly more negative than the measured ones.", "threshold_shift_of_all_cells_V": {"mean": -0.857, "standard_error": 0.063, "cells": 126, "mean_from_the_stack_with_no_layer": -0.587}, "r2SCAN": {"vacuum_step_hafnia_less_silica_eV": -0.404, "slab_gap_eV": 3.305, "highest_filled_state_shares": {"Si": 0.01, "O": 0.9, "Hf": 0.02, "Ta": 0.0, "Po": 0.07}, "lowest_empty_state_shares": {"Si": 0.03, "O": 0.51, "Hf": 0.01, "Ta": 0.03, "Po": 0.42}, "threshold_shift_V": -1.998, "largest_force_left_eV_per_angstrom": 0.097, "dopants": {"Po": {"effective_coordination_number": 3.62, "oxygen_bond_angstrom": 2.063, "share_of_its_oxygens_on_Si": 0.25, "share_of_its_oxygens_on_Hf": 0.6}, "Ta": {"effective_coordination_number": 5.15, "oxygen_bond_angstrom": 1.939, "share_of_its_oxygens_on_Si": 0.09, "share_of_its_oxygens_on_Hf": 0.64}}, "Si_O_Si_bridges": 43, "oxygens_on_one_Si": 10, "O_O_bonds": 0}, "structure_from_the_learned_potentials": {"cell_angstrom": [10.5, 10.5, 30.0], "elements": "Si O O O O O Si Si Si O O Si O O O O Si O Si O O Si Si O O O Si O O Si O O Si Si O Si O Si O O Si Si Si O O O O O Si O O O O O O O O O Si O O O Si O Si O Si O O O Si O Hf Hf Hf O O O O O O O O O O O O Hf Hf Hf O O Hf Hf Hf O Hf Hf O Hf Hf O O O O O Hf O O O Hf Hf O Hf O O O Hf O Hf O O O O O O O O Hf O O O O O O Hf Hf Hf O Hf O O O O O O O Ta O Po Ta O O O O O O O Po O Po Po Po O O Po O O O", "tags": "1110001011101001010110000001010001111000110010010101001010110110100101012222112221122111111211222121212111221111211122122111122222122121222111221111111111111111111111111", "positions_angstrom": [[9.923, 5.773, 11.302], [8.978, 5.176, 10.086], [4.164, 10.127, 9.865], [1.648, 9.165, 5.841], [3.771, 7.743, 5.463], [7.476, 1.032, 6.104], [3.242, 4.069, 16.11], [8.667, 5.42, 8.517], [5.381, 7.056, 13.882], [0.272, 1.019, 13.039], [5.302, 3.768, 11.362], [5.131, 8.196, 6.25], [7.655, 9.202, 12.673], [7.151, 5.95, 8.397], [3.136, 3.356, 7.406], [5.664, 7.519, 12.292], [9.757, 3.975, 6.494], [6.154, 5.573, 13.784], [4.71, 3.02, 7.378], [2.926, 4.334, 14.513], [2.067, 4.444, 9.542], [0.182, 9.459, 6.457], [2.316, 7.725, 6.159], [6.136, 0.165, 8.126], [9.752, 8.157, 6.119], [8.655, 4.036, 7.683], [6.038, 0.501, 6.566], [2.223, 10.161, 11.804], [9.465, 2.635, 5.689], [2.233, 5.757, 10.563], [4.958, 1.707, 6.44], [1.26, 6.576, 5.74], [10.224, 6.617, 6.304], [3.705, 0.114, 11.366], [3.779, 1.748, 11.231], [5.099, 2.423, 10.512], [6.134, 6.207, 17.227], [5.891, 5.716, 7.408], [1.317, 1.88, 8.708], [0.708, 3.971, 7.212], [5.783, 10.389, 9.638], [2.631, 5.699, 13.683], [0.189, 0.71, 8.866], [9.818, 6.382, 7.876], [4.929, 10.022, 12.335], [0.458, 9.828, 8.033], [9.933, 0.17, 5.741], [6.205, 1.215, 10.522], [9.016, 1.282, 6.457], [8.472, 10.412, 15.625], [6.062, 6.858, 6.234], [0.039, 0.391, 10.428], [9.345, 1.273, 8.078], [4.539, 5.926, 8.3], [3.25, 6.978, 10.087], [2.402, 7.455, 7.769], [8.898, 6.907, 11.924], [9.585, 5.311, 5.566], [0.578, 10.43, 11.903], [2.68, 5.359, 12.073], [4.741, 8.423, 7.821], [0.772, 0.787, 16.462], [9.014, 8.283, 12.862], [5.104, 2.772, 8.922], [6.2, 9.017, 11.963], [5.697, 9.625, 5.743], [1.774, 3.389, 8.277], [0.748, 6.42, 10.669], [5.662, 4.224, 6.808], [10.077, 8.285, 16.644], [3.788, 7.325, 8.576], [6.503, 9.129, 10.356], [4.401, 4.519, 24.097], [7.902, 9.771, 24.115], [6.151, 1.854, 23.001], [7.901, 0.739, 22.723], [9.681, 9.889, 20.684], [6.513, 2.146, 16.906], [6.153, 8.477, 24.485], [4.402, 3.266, 22.512], [7.905, 8.52, 22.53], [7.834, 3.646, 12.51], [2.62, 2.602, 20.881], [6.149, 5.666, 24.53], [6.148, 0.42, 24.536], [4.13, 5.015, 19.38], [6.061, 2.005, 20.774], [2.655, 6.372, 18.677], [4.336, 8.849, 20.414], [6.014, 6.012, 19.313], [6.178, 7.404, 20.888], [4.401, 0.738, 22.715], [2.416, 0.928, 17.907], [0.792, 3.348, 20.376], [4.401, 9.773, 24.112], [0.901, 0.74, 22.716], [0.901, 4.52, 24.103], [7.763, 3.26, 20.331], [4.404, 8.518, 22.529], [5.977, 0.884, 18.727], [7.9, 4.518, 24.101], [4.514, 7.48, 18.859], [2.651, 0.423, 24.533], [9.872, 5.704, 17.383], [4.011, 10.012, 18.562], [6.231, 10.189, 17.023], [2.653, 7.108, 23.01], [9.648, 3.227, 24.476], [9.655, 2.075, 20.858], [9.071, 5.152, 14.87], [4.461, 3.317, 20.377], [1.086, 8.874, 20.455], [9.654, 8.479, 24.486], [7.973, 8.602, 20.359], [1.204, 5.113, 19.572], [7.917, 1.645, 19.03], [7.902, 5.994, 22.717], [9.65, 1.857, 23.004], [0.81, 7.451, 18.984], [9.653, 7.11, 23.011], [2.653, 5.667, 24.53], [2.736, 9.932, 20.858], [9.675, 7.328, 20.907], [2.706, 7.374, 20.768], [4.851, 3.996, 16.168], [2.652, 3.227, 24.468], [0.897, 3.266, 22.519], [9.652, 0.422, 24.537], [2.651, 1.856, 22.999], [7.901, 3.267, 22.515], [2.562, 5.136, 17.071], [9.651, 5.667, 24.531], [0.903, 5.991, 22.716], [2.502, 7.756, 17.14], [0.902, 8.517, 22.529], [9.774, 0.704, 19.181], [0.901, 9.774, 24.111], [6.152, 7.109, 23.009], [6.15, 3.225, 24.47], [10.367, 6.63, 15.582], [9.376, 4.533, 20.164], [0.788, 2.164, 18.794], [4.403, 5.992, 22.712], [2.651, 8.479, 24.483], [4.271, 2.021, 18.784], [1.06, 10.184, 18.846], [9.124, 7.772, 14.371], [9.358, 3.666, 13.863], [8.522, 9.58, 18.509], [6.778, 0.988, 15.29], [9.906, 6.143, 19.198], [6.228, 9.824, 20.061], [7.012, 4.206, 18.56], [10.319, 9.045, 12.287], [8.023, 6.953, 19.079], [0.424, 3.078, 14.695], [8.171, 2.478, 14.784], [1.272, 6.368, 14.226], [6.787, 4.422, 16.522], [3.8, 6.783, 14.024], [1.622, 1.423, 14.809], [8.093, 8.682, 16.673], [6.741, 5.135, 11.839], [3.252, 10.495, 16.196], [5.9, 8.159, 14.882], [4.208, 8.765, 16.808], [2.669, 2.566, 16.427], [10.24, 4.605, 12.346], [6.223, 4.568, 20.79]]}, "structure_after_r2SCAN": {"cell_angstrom": [10.5, 10.5, 30.0], "elements": "Si O O O O O Si Si Si O O Si O O O O Si O Si O O Si Si O O O Si O O Si O O Si Si O Si O Si O O Si Si Si O O O O O Si O O O O O O O O O Si O O O Si O Si O Si O O O Si O Hf Hf Hf O O O O O O O O O O O O Hf Hf Hf O O Hf Hf Hf O Hf Hf O Hf Hf O O O O O Hf O O O Hf Hf O Hf O O O Hf O Hf O O O O O O O O Hf O O O O O O Hf Hf Hf O Hf O O O O O O O Ta O Po Ta O O O O O O O Po O Po Po Po O O Po O O O", "tags": "1110001011101001010110000001010001111000110010010101001010110110100101012222112221122111111211222121212111221111211122122111122222122121222111221111111111111111111111111", "positions_angstrom": [[9.951, 5.772, 11.26], [8.991, 5.157, 10.066], [4.135, 10.132, 9.838], [1.648, 9.165, 5.841], [3.771, 7.743, 5.463], [7.476, 1.032, 6.104], [3.318, 4.083, 16.01], [8.667, 5.42, 8.517], [5.413, 7.031, 13.787], [0.281, 1.085, 12.992], [5.334, 3.75, 11.354], [5.131, 8.196, 6.25], [7.646, 9.176, 12.6], [7.151, 5.95, 8.397], [3.136, 3.356, 7.406], [5.671, 7.459, 12.181], [9.757, 3.975, 6.494], [6.196, 5.554, 13.713], [4.71, 3.02, 7.378], [3.022, 4.299, 14.397], [2.062, 4.451, 9.519], [0.182, 9.459, 6.457], [2.316, 7.725, 6.159], [6.136, 0.165, 8.126], [9.752, 8.157, 6.119], [8.655, 4.036, 7.683], [6.038, 0.501, 6.566], [2.199, 10.162, 11.793], [9.465, 2.635, 5.689], [2.24, 5.764, 10.528], [4.958, 1.707, 6.44], [1.26, 6.576, 5.74], [10.224, 6.617, 6.304], [3.682, 0.096, 11.35], [3.779, 1.731, 11.238], [5.092, 2.412, 10.511], [6.371, 6.262, 17.032], [5.891, 5.716, 7.408], [1.317, 1.88, 8.708], [0.708, 3.971, 7.212], [5.758, 10.381, 9.626], [2.68, 5.667, 13.605], [0.189, 0.71, 8.866], [9.818, 6.382, 7.876], [4.908, 9.967, 12.296], [0.458, 9.828, 8.033], [9.933, 0.17, 5.741], [6.188, 1.195, 10.519], [9.016, 1.282, 6.457], [8.577, 10.355, 15.452], [6.062, 6.858, 6.234], [0.016, 0.381, 10.417], [9.345, 1.273, 8.078], [4.539, 5.926, 8.3], [3.258, 6.998, 10.083], [2.402, 7.455, 7.769], [8.914, 6.909, 11.843], [9.585, 5.311, 5.566], [0.557, 10.455, 11.901], [2.72, 5.325, 12.003], [4.741, 8.423, 7.821], [0.835, 0.81, 16.363], [9.006, 8.262, 12.817], [5.104, 2.772, 8.922], [6.186, 8.971, 11.913], [5.697, 9.625, 5.743], [1.774, 3.389, 8.277], [0.764, 6.443, 10.626], [5.662, 4.224, 6.808], [10.207, 8.261, 16.468], [3.788, 7.325, 8.576], [6.472, 9.104, 10.305], [4.544, 4.568, 23.92], [8.044, 9.82, 23.938], [6.293, 1.903, 22.823], [8.044, 0.788, 22.546], [9.822, 9.94, 20.516], [6.577, 2.134, 16.72], [6.295, 8.526, 24.307], [4.545, 3.315, 22.335], [8.047, 8.57, 22.353], [7.889, 3.619, 12.401], [2.766, 2.663, 20.701], [6.291, 5.715, 24.352], [6.29, 0.469, 24.359], [4.269, 5.06, 19.168], [6.203, 2.062, 20.571], [2.778, 6.412, 18.505], [4.478, 8.887, 20.249], [6.153, 6.066, 19.129], [6.312, 7.454, 20.702], [4.544, 0.787, 22.538], [2.566, 0.952, 17.8], [0.935, 3.396, 20.219], [4.543, 9.822, 23.935], [1.043, 0.789, 22.539], [1.043, 4.569, 23.925], [7.907, 3.301, 20.16], [4.546, 8.567, 22.351], [6.122, 0.938, 18.561], [8.042, 4.568, 23.923], [4.664, 7.531, 18.658], [2.794, 0.472, 24.356], [9.911, 5.685, 17.25], [4.146, 10.044, 18.402], [6.354, 10.165, 16.882], [2.795, 7.158, 22.832], [9.79, 3.276, 24.298], [9.8, 2.127, 20.671], [9.09, 5.08, 14.746], [4.599, 3.376, 20.204], [1.226, 8.917, 20.293], [9.797, 8.528, 24.308], [8.105, 8.671, 20.204], [1.327, 5.172, 19.427], [8.07, 1.697, 18.835], [8.044, 6.043, 22.54], [9.793, 1.906, 22.827], [0.928, 7.491, 18.811], [9.795, 7.159, 22.833], [2.795, 5.716, 24.353], [2.877, 9.969, 20.684], [9.803, 7.366, 20.731], [2.856, 7.419, 20.564], [4.918, 4.122, 16.128], [2.795, 3.276, 24.291], [1.039, 3.316, 22.341], [9.795, 0.471, 24.36], [2.794, 1.905, 22.821], [8.043, 3.316, 22.338], [2.548, 5.138, 16.917], [9.793, 5.716, 24.353], [1.045, 6.041, 22.539], [2.637, 7.752, 16.957], [1.044, 8.566, 22.351], [9.925, 0.758, 19.012], [1.044, 9.823, 23.934], [6.294, 7.158, 22.831], [6.292, 3.274, 24.292], [10.413, 6.571, 15.479], [9.513, 4.582, 20.021], [0.964, 2.203, 18.644], [4.545, 6.041, 22.534], [2.794, 8.528, 24.305], [4.404, 2.057, 18.623], [1.198, 10.21, 18.683], [9.087, 7.678, 14.293], [9.453, 3.59, 13.769], [8.67, 9.636, 18.336], [6.883, 0.915, 15.167], [10.037, 6.189, 19.069], [6.374, 9.872, 19.886], [7.122, 4.212, 18.38], [10.309, 9.07, 12.305], [8.159, 7.046, 18.899], [0.537, 3.135, 14.649], [8.255, 2.396, 14.626], [1.309, 6.329, 14.107], [6.882, 4.422, 16.367], [3.836, 6.762, 13.949], [1.7, 1.458, 14.751], [8.237, 8.673, 16.579], [6.786, 5.084, 11.797], [3.327, 10.516, 16.037], [5.938, 8.19, 14.711], [4.314, 8.799, 16.652], [2.801, 2.559, 16.3], [10.306, 4.583, 12.257], [6.365, 4.633, 20.605]]}, "run_times": ["melt and quench of 2 cells with the learned potential PET-MAD, 64 runs (169 atoms): 2,143 to 4,948 s each on 4 vCPUs (AMD EPYC, Intel Xeon).", "r²SCAN relaxation, 128 runs (169 atoms): 543 to 2,041 s each on 16 vCPUs (AMD EPYC, Intel Xeon).", "HSE06 single point, 4 runs (169 atoms): 779 to 1,603 s each on 16 vCPUs (AMD EPYC)."]}